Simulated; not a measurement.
{"formula": "V2MnFe", "space_group": "P4/mmm", "property": "magnetic ground state among collinear orders", "method": {"name": "r²SCAN", "program": "dft", "known_error": "On metals of V to Ni other than oxides and halides in our tests, it told rightly whether a magnet has a net moment or is an antiferromagnet in 82 of 96, made strong magnets' net moments 14% too large on average, and gave moments to 13 of 22 that have no magnetic order. Its competing phases and elements may have used any of our builds. Put on one zero, their energies agreed within 0.13 meV per atom in nine of ten, but about one magnetic run in fifty ended in another state."}, "notes": ["The moments are spins alone, and a site's is that within a sphere whose radius is about 0.4 of its atom's shortest bond.", "The polarisation is averaged over about 0.1 eV.", "Moments that are too large can reverse the polarisation's sign, as they do in iron.", "r²SCAN puts the magnetic metals Cr, Fe and Co too low in energy beside many of their compounds, so one that has been made can seem unstable, most of all where that element is among its competing phases.", "In our tests r²SCAN made most magnetic metals' net moments too large, a few by over half. A weak moment can be several times too large, and even a large one may not be real.", "r²SCAN's large moments on V made several metals' volumes over 5% too large in our tests."], "caution": "Some of these results are doubtful; see the notes after them.", "values": {"magnetic_order": "ferrimagnetic", "kind_of_order_is_decided_in_this_method": true, "net_moment_μB_per_formula_unit": 0.97, "magnetisation_T": 0.21, "site_moments_μB": {"V": -1.86, "Mn": 2.9, "Fe": 2.65}, "spin_polarisation_at_fermi_level_percent": 49, "list_of_orders": [{"order": "the ground state's order (spins opposed in all of the Mn–V pairs at 2.58 Å, all of the Fe–V pairs at 2.58 Å, none of the Mn–Mn pairs at 2.98 Å, none of the Fe–Fe pairs at 2.98 Å and none at 4.22 Å)", "energy_meV_per_magnetic_atom": 0}, {"order": "spins opposed in none of the Fe–Fe pairs at 2.98 Å and all at 4.22 Å (no moment on V, no moment on Mn and 2.0 μB on Fe)", "energy_meV_per_magnetic_atom": 210}, {"order": "spins opposed in all of the Fe–Fe pairs at 2.98 Å and all at 4.22 Å (no moment on V, no moment on Mn and 2.0 μB on Fe)", "energy_meV_per_magnetic_atom": 214}, {"order": "Fe opposed to Mn (spins opposed in all of the Mn–V pairs at 2.58 Å, none of the Fe–V pairs at 2.58 Å, none of the Mn–Mn pairs at 2.98 Å, none of the Fe–Fe pairs at 2.98 Å and none at 4.22 Å) (0.4 μB on V, 1.4 μB on Mn and 1.7 μB on Fe)", "energy_meV_per_magnetic_atom": 220}]}, "structure": {"cell": {"a": 4.217, "c": 2.976}, "sites": [["V", "2e", 0, 0.5, 0.5], ["Mn", "1a", 0, 0, 0], ["Fe", "1c", 0.5, 0.5, 0]], "relaxed_in": "r²SCAN", "starting_structure": "a calculated one from the Alexandria database"}, "ground_state": {"method": "r²SCAN", "program": "dft", "energy_above_hull_meV_per_atom": 14}, "notes_on_the_results": {"notes": ["By their coarse meshes of k-points, the list's energies can be several meV off.", "Spins are opposed in all of the Fe–V pairs at 2.58 Å and in all of the Mn–V pairs at 2.58 Å.", "This is the lowest state found from 13 collinear starts. The list's distances and energies, per V or Mn or Fe atom, are from rougher runs with fewer k-points, on the structure relaxed from parallel spins. Some spins of a parallel start turned over by themselves, so there is no relaxed parallel state to compare with. The list leaves out further states, from +217 up."]}}